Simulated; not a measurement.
{"formula": "Y3SbO7", "space_group": "Cmcm", "property": "Bader charges", "method": {"name": "r²SCAN, with Bader's analysis of the density", "program": "our DFT code", "known_error": "In our tests on over 100 crystals, our DFT code's and VASP's mean charges of an element differed by 0.01 e in the median, and by about 0.3 e at most, in perchlorates, where our DFT code's match a calculation with all the electrons."}, "notes": ["Sites are numbered by element in the order of the structure's list, and are given only where an element's atoms differ by 0.05 e or more.", "A Bader charge is not an oxidation state: in a salt it's usually smaller, and in an alloy it also counts how the atoms share the space.", "Our own script averages the atoms' charges, and gives any maximum of the density on a bond between two like atoms of a non-metal or metalloid to those atoms.", "The values leave out spin–orbit coupling.", "The remaining notes are on the crystal's structure and ground state.", "The gap in r²SCAN is typically 20 to 30% too narrow, by our tests."], "caution": "The crystal's structure or ground state is in some doubt; see the notes after the results.", "structure": {"cell": {"a": 7.421, "b": 10.495, "c": 7.462}, "sites": [["Y", "4a", 0, 0, 0], ["Y", "8g", 0.2343, 0.2657, 0.25], ["Sb", "4b", 0, 0.5, 0], ["O", "4c", 0, 0.1377, 0.25], ["O", "4c", 0, 0.4321, 0.25], ["O", "4c", 0, 0.8704, 0.25], ["O", "16h", 0.196, 0.3755, 0.53]], "relaxed_in": "r²SCAN", "starting_structure": "a calculated one from the Materials Project"}, "values": {"mean_charges_e": {"Y": 2.26, "Sb": 3.09, "O": -1.41}, "charges_of_unlike_sites_e": {"O1": -1.45, "O2": -1.37, "O3": -1.48, "O4": -1.39}, "mean_basin_volumes_Å3": {"Y": 12.4, "Sb": 8.9, "O": 14.2}}, "ground_state": {"method": "r²SCAN", "program": "our DFT code", "energy_above_hull_meV_per_atom": 0, "magnetic_order": "none"}, "notes_on_the_results": {"notes": ["The remaining notes are on the crystal's structure and ground state.", "Learned potentials relaxed some other structures of this formula and put them higher, and DFT didn't calculate them, so one may still be lower."]}, "run_times": {"this_property": ["Our DFT code, r²SCAN single point with Bader charges (22 atoms, 128 k-points): 17 s on 4 vCPUs (AMD EPYC)."]}}